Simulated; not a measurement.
{"formula": "Hf6Zr2Fe", "space_group": "P-62m", "property": "electric field gradients and quadrupole couplings", "method": {"name": "r²SCAN", "program": "dft", "known_error": "In our tests on 74 crystals, none a known magnet or with a U, 83 quadrupole couplings lay typically 10% from the measured ones, but small ones can be far off, and in four salts with nearly degenerate d orbitals Fe's Mössbauer splittings were mostly 1.6 to 3 times too large."}, "notes": ["The gradients are for atoms at rest. Vzz is the tensor's principal value of largest size. A coupling is the size of eQVzz/h, for the isotope's tabulated quadrupole moment Q (Stone, IAEA, INDC(NDS)-0833, 2021). A site's number counts its element's sites in the structure's order.", "Spin–orbit coupling is left out, which can move the gradients at and beside Hf. In our tests it moved some heavy elements' by next to nothing, and Bi's in Bi₂Se₃ by over half.", "The gradients are those of the magnetic state, whose order, uneven filling of the orbitals or slight distortion can give a site a gradient or an asymmetry that the structure's symmetry forbids. Where it makes a site's atoms differ, the largest is given. An NQR line leaves out the hyperfine field of that order, which would split it.", "The remaining notes are on the crystal's structure and ground state.", "r²SCAN puts the magnetic metals Cr, Fe and Co too low in energy beside many of their compounds, so one that has been made can seem unstable, most of all where that element is among its competing phases.", "r²SCAN can give a metal moments that are too large, or that the real one lacks, and can choose the wrong order."], "caution": "Some of these results are doubtful; see the notes after them.", "structure": {"cell": {"a": 8.245, "c": 3.254}, "sites": [["Hf", "3f", 0.2452, 0, 0], ["Hf", "3g", 0.62, 0, 0.5], ["Zr", "2c", "1/3", "2/3", 0], ["Fe", "1b", 0, 0, 0.5]], "relaxed_in": "r²SCAN", "starting_structure": "a calculated one from the Alexandria database"}, "values": {"sites": {"Hf1": {"Vzz_1e21_V_per_m2": -3.1, "asymmetry": 0.53, "Vzz_axis": "at right angles to c", "isotope": "177Hf", "quadrupole_coupling_size_MHz": 253, "highest_NQR_line_MHz": 52.7}, "Hf2": {"Vzz_1e21_V_per_m2": 18.8, "asymmetry": 0.78, "Vzz_axis": "at right angles to c", "isotope": "177Hf", "quadrupole_coupling_size_MHz": 1529, "highest_NQR_line_MHz": 306}, "Zr": {"Vzz_1e21_V_per_m2": -0.85, "asymmetry": 0.06, "isotope": "91Zr", "quadrupole_coupling_size_MHz": 3.62, "highest_NQR_line_MHz": 1.08}, "Fe": {"Vzz_1e21_V_per_m2": 7.03, "asymmetry": 0.0}}}, "ground_state": {"method": "r²SCAN", "program": "dft", "energy_above_hull_meV_per_atom": 102, "magnetic_order": "antiferromagnetic"}, "notes_on_the_results": {"notes": ["At Zr and Fe, a coarser mesh of k-points may change the gradient by up to a quarter, or by 0.04 × 10²¹ V/m² where it is small."]}, "run_times": {"this_property": ["r²SCAN single point with electric field gradients, 2 runs (18 atoms, spin-polarised): 7.3 min (240 k-points) and 8.5 min (504 k-points) on 16 vCPUs."]}}